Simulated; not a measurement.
{"formula": "PbEu3I8", "space_group": "P3m1", "property": "relaxed structure and formation energy", "method": {"name": "r²SCAN+rVV10", "program": "dft", "known_error": "On layered crystals in our tests, it missed measured formation enthalpies by 0.08 eV per atom and volumes by 1.9% on average. Its competing phases and elements may have used any of our builds. Put on one zero, their energies agreed within 0.13 meV per atom in nine of ten, but about one magnetic run in fifty ended in another state."}, "notes": ["The values with spin–orbit coupling rest on a further run, with no atom moved and the spins started along c. All the others leave it out. In our tests on four compounds of Pb, formation energies lay 0.12 eV per atom below measured enthalpies on average without the coupling, and 0.03 below with it.", "The hull is built from a list of measured and predicted phases of these elements, in the same method. Most of those were relaxed by a learned potential and then loosely by DFT, which in a few left the potential's cell as it was.", "Without spin–orbit coupling, which lowers free atoms of Tl, Pb, Bi and Po, the cohesive energy is too high.", "A label such as Eu1 counts that element's sites, in the structure's order.", "Our list of phases has no other structure of this formula, so none was compared.", "r²SCAN can make the volume of a compound of divalent Eu 5% too small.", "With spin–orbit coupling a gap in r²SCAN+rVV10 is usually too narrow, so it needn't be nearer the real one than the gap without.", "r²SCAN+rVV10 can choose the wrong magnetic order, or give one to a crystal that really has none."], "caution": "Some of these results are doubtful; see the notes after them.", "structure": {"cell": {"a": 4.623, "c": 28.025}, "sites": [["Pb", "1a", 0, 0, 0], ["Eu", "1a", 0, 0, 0.2494], ["Eu", "1b", "1/3", "2/3", 0.5], ["Eu", "1b", "1/3", "2/3", 0.7502], ["I", "1a", 0, 0, 0.4348], ["I", "1a", 0, 0, 0.6849], ["I", "1b", "1/3", "2/3", 0.1842], ["I", "1b", "1/3", "2/3", 0.9341], ["I", "1c", "2/3", "1/3", 0.0658], ["I", "1c", "2/3", "1/3", 0.3146], ["I", "1c", "2/3", "1/3", 0.5652], ["I", "1c", "2/3", "1/3", 0.8154]], "relaxed_in": "r²SCAN+rVV10", "before_relaxation": {"source": "a calculated one from the Open Quantum Materials Database", "space_group": "P3m1", "cell": {"a": 4.675, "c": 29.768}, "sites": [["Pb", "1a", 0, 0, 0], ["Eu", "1a", 0, 0, 0.2503], ["Eu", "1b", "1/3", "2/3", 0.5002], ["Eu", "1b", "1/3", "2/3", 0.75], ["I", "1a", 0, 0, 0.4405], ["I", "1a", 0, 0, 0.6905], ["I", "1b", "1/3", "2/3", 0.1904], ["I", "1b", "1/3", "2/3", 0.9378], ["I", "1c", "2/3", "1/3", 0.0625], ["I", "1c", "2/3", "1/3", 0.3098], ["I", "1c", "2/3", "1/3", 0.5599], ["I", "1c", "2/3", "1/3", 0.8099]]}}, "values": {"formation_energy_eV_per_atom": -1.567, "energy_above_hull_meV_per_atom": 8, "cohesive_energy_eV_per_atom": 3.39, "band_gap_eV": 0.44, "gap_is_direct": true, "least_direct_gap_eV": 0.44, "density_g_per_cm3": 5.37, "volume_Å3_per_atom": 43.22, "magnetic_order": "ferromagnetic", "kind_of_order_is_decided_in_this_method": false, "net_moment_μB_per_formula_unit": 21.0, "formation_energy_with_spin_orbit_eV_per_atom": -1.529, "band_gap_with_spin_orbit_eV": 0.0, "dimensions_of_bonding": 2, "is_polar": true, "nearest_neighbours_Å": {"Eu–I": 3.23, "Pb–I": 3.24}, "neighbours": {"Pb": "6 I (3 at 3.24 and 3 at 3.25 Å) [PbI₆ octahedron]", "Eu1, Eu2 and Eu3": "6 I at 3.23 to 3.24 Å [EuI₆ octahedron]", "I1, I2, I3, I6, I7 and I8": "3 Eu at 3.23 to 3.24 Å", "I4 and I5": "3 Pb at 3.24 to 3.25 Å"}, "lowest_mixture_of_other_formulas": [{"formula": "EuI2", "space_group": "Pnma", "share_of_atoms": 0.75, "formation_energy_eV_per_atom": -1.856, "structure_is_from": "the Materials Project"}, {"formula": "PbI2", "space_group": "P6_3mc", "share_of_atoms": 0.25, "formation_energy_eV_per_atom": -0.732, "structure_is_from": "the Materials Project"}], "energy_above_that_mixture_meV_per_atom": 8}, "notes_on_the_results": {"notes": ["DFT reaches this structure both by itself and after a learned potential has taken the relaxation's first steps. No distortion of lower symmetry was looked for, except any that an order of spins or orbitals brings, so the crystal may be unstable against one.", "The lowest orders that were compared lie within 1 meV per magnetic atom of each other, so in this method the crystal would order only below about 10 K, if at all, unless other pairs of spins couple more strongly.", "Through its 6 I, Pb shares edges with 6 Pb. Through its 6 I, each Eu shares edges with 6 Eu.", "The strongest bonds, judged by their lengths, form layers, and the shortest contact between those is I–I at 4.26 Å.", "The formation energy is relative to fcc Pb, distorted bcc Eu (antiferromagnetic in r²SCAN+rVV10) and solid I₂.", "The magnetic order is undecided, since the lowest states are too close to rank with confidence.", "The band gap is direct, at A. Both edges of the gap belong to the majority spin. r²SCAN puts europium's filled 4f states too high, so the real gap may be much wider than r²SCAN's.", "With spin–orbit coupling any gap is at most 0.04 eV."]}, "run_times": {"relaxation_and_ground_state": ["The learned potential PET-OMat, first guess at the structure, which DFT may not use (12 atoms): 16 s on 4 vCPUs (AMD EPYC).", "r²SCAN+rVV10 single point, 14 runs (spin-polarised): from 12 s (12 atoms, 27 k-points, light settings) to 74 s (24 atoms, 18 k-points, light settings) on 4 vCPUs, summing to 9.2 min.", "r²SCAN+rVV10 single point, 7 runs (spin-polarised, light settings): from 9 s (12 atoms, 72 k-points) to 23 s (24 atoms, 18 k-points) on 16 vCPUs, summing to 1.7 min.", "r²SCAN+rVV10 single point, 2 runs (24 atoms, 36 k-points, spin-polarised, light settings): 4 s each on one H100 GPU.", "r²SCAN+rVV10 relaxation, 3 runs (12 atoms, spin-polarised): from 38 s (25 k-points, 2 steps) to 1.9 min (36 k-points, 7 steps) on 4 vCPUs (Intel Xeon 6975P-C), summing to 3.3 min.", "r²SCAN+rVV10 relaxation, 4 runs (spin-polarised, 2 steps): from 9 s (12 atoms, 49 k-points) to 61 s (12 atoms, 128 k-points) on 16 vCPUs, summing to 1.8 min.", "r²SCAN+rVV10 relaxation (12 atoms, 144 k-points, spin-polarised, 2 steps): 4 s on one H100 GPU.", "r²SCAN+rVV10 single point with band energies (12 atoms, 128 k-points, bands at 39 k-points, spin-polarised): 4 s on one H100 GPU.", "r²SCAN+rVV10 single point with band energies (12 atoms, 128 k-points, bands at 4 k-points, spin-polarised): 17 s on 16 vCPUs (AMD EPYC).", "r²SCAN+rVV10 single point with band energies (12 atoms, 27 k-points, bands at 11 k-points, spin-polarised): 60 s on 4 vCPUs (Intel Xeon 6975P-C).", "r²SCAN+rVV10+SOC single point with band energies (12 atoms, 27 k-points, bands at 11 k-points): 3.6 min on 4 vCPUs (Intel Xeon Platinum 8488C).", "Together these used 2.2 vCPU-hours and 17 s of an H100."]}}